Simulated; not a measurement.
{"formula": "Bi2O2(SeO4)", "space_group": "Ccce", "property": "lattice thermal conductivity", "of": {"temperature_K": 600}, "method": {"name": "the phonons' Boltzmann equation with three-phonon, four-phonon and isotope scattering, and wave-like tunnelling between branches, on forces from r²SCAN", "program": "The DFT code, phono3py 4.13 and FourPhonon 1.3, with our own scripts for the force constants", "known_error": "In our tests near 300 K, some in PBEsol, crystals that were too anharmonic for this method or had imaginary modes came out at 0.3 to 4 times the measured value."}, "notes": ["The crystal is taken as perfectly ordered, and any mixing of its elements on one kind of site, as in a solid solution, would usually lower the conductivity, and greatly if their masses differ widely.", "Wavevectors q are in the reciprocal axes of the conventional cell. After ≡ comes the shortest equivalent one.", "The vibrations are calculated without spin–orbit coupling, which can shift them with such heavy atoms.", "The remaining notes are on the crystal's structure and ground state.", "With spin–orbit coupling a gap in r²SCAN is usually too narrow, so it needn't be nearer the real one than the gap without."], "caution": "Some of these results are doubtful; see the notes after them.", "values": {"conductivity_W_per_m_K": null}, "structure": {"origin_choice": 2, "cell": {"a": 5.727, "b": 15.221, "c": 5.746}, "sites": [["Bi", "8f", 0, 0.5788, 0.25], ["Se", "4a", 0, 0.25, 0.25], ["O", "8h", 0.25, 0, 0.0116], ["O", "16i", 0.1569, 0.1803, 0.4063]], "relaxed_in": "r²SCAN", "starting_structure": "a guess, made by putting other elements into another crystal's structure, and relaxing or resizing it with learned potentials"}, "ground_state": {"method": "r²SCAN", "program": "dft", "energy_above_hull_meV_per_atom": 9, "magnetic_order": "none"}, "notes_on_the_results": {"notes": ["The conductivity isn't settled, since at 600 K the calculated widths of its phonons are on average 15.4% of their frequencies, counting none as over 100%, and we trust this perturbation theory only up to 8%. The fitted force constants give no imaginary phonon.", "The solution itself came to 1.09 W/(m K), as a mean over directions. That and the figures below may be far off, and count as no values. In our tests, crystals that were too anharmonic mostly came out at 0.4 to 0.9 times their measured conductivities, but CuI at 4 times. The force constants were fitted to the forces in 78 randomly displaced supercells, with Born charges found by perturbation theory with r²SCAN.", "By direction, the solution came to 1.28 W/(m K) along a, 0.76 along b and 1.24 along c.", "The heat capacity is 2.77 MJ/(m³ K). In displacements as large as classical thermal motion's, the cubic forces are 21% of the harmonic ones. The strongest bonds set that figure, which says little of a loosely held atom. Over all the modes, most of which carry little heat, the phonons' widths are on average 15.4% of their frequencies. Four-phonon collisions make 28% of the scattering of those that carry the heat.", "Half of the heat is carried by phonons below 81 cm⁻¹, and nine tenths below 374, in a spectrum that reaches 921 and whose widest gap runs from 497 to 778. Half is carried by free paths of over 0.98 nm, in modes that hold 4.1% of the heat capacity. Half is carried by phonons that are faster than 2.0 km/s, and half by those that live longer than 0.64 ps. These medians follow whichever modes still carry the heat, so more scattering can raise them.", "By frequency, in steps of 50 cm⁻¹ from zero, the shares of the heat are 39, 19, 7, 8, 8, 4, 4, 2, 3 and 1%, with 5% above 500. By branch, counted from the lowest at each wavevector, the first 6 carry 13, 20, 7, 2, 1 and 1%, and the other 48 together 55%.", "These are the 8 modes with the largest shares of the heat on this mesh of 486 wavevectors, each with its number of equivalent wavevectors, its frequency, speed and lifetime, and their joint share: branch 2 at q = (0, 1/3, 1/9), ×4, 23 cm⁻¹, 2.3 km/s, 10 ps, 2.5%; branch 3 at q = (0, 1/3, 0), ×2, 35 cm⁻¹, 4.6 km/s, 3.4 ps, 2.1%; branch 2 at q = (1/9, 1/3, 0), ×4, 21 cm⁻¹, 2.1 km/s, 9.9 ps, 2.0%; branch 2 at q = (1/9, 0, 0), ×2, 17 cm⁻¹, 2.5 km/s, 13 ps, 1.9%; branch 2 at q = (1/9, 1/3, 1/9), ×8, 27 cm⁻¹, 2.1 km/s, 5.4 ps, 1.8%; branch 1 at q = (1/9, 1/3, 1/9), ×8, 25 cm⁻¹, 1.9 km/s, 5.3 ps, 1.6%; branch 3 at q = (1/9, 0, 0), ×2, 29 cm⁻¹, 4.3 km/s, 3.2 ps, 1.4%; branch 1 at q = (1/9, 0, 1/9), ×4, 22 cm⁻¹, 2.2 km/s, 7.2 ps, 1.4%. The modes nearest Γ also stand for the longer waves that the mesh misses, so their shares, and those of the lowest frequencies, depend on the mesh. The four-phonon rates are sampled at random, so the lifetime and share of a mode that is scattered mostly that way can be far off.", "It would be 23% higher without four-phonon scattering, the same with one isotope of each element, and the same by relaxation times, which treat every collision as resisting the flow. Tunnelling between modes gives 55% of it, or 0.60 W/(m K), which is left out of the shares of the heat above. Our own correction for the longest sound waves, which phono3py's mesh samples poorly, gives 4% of the conductivity. In grains of 100 nm, whose walls scatter every phonon, it is 1.07 W/(m K), or 98% as much. Of the heat in those grains, tunnelling aside, half is carried below 85 cm⁻¹ and nine tenths below 405, and the lowest three branches carry 38%. With the bulk crystal's tunnelling, the conductivity within such a grain is 1.25 W/(m K) along a, 0.74 along b and 1.22 along c. Tunnelling isn't calculated again for the mean values without four-phonon scattering, with one isotope of each element and in grains, but is held at 0.60 W/(m K).", "By the fitted force constants, the lowest optical mode at Γ is 45 cm⁻¹, with 94% of its kinetic energy on Bi; and the lowest mode of the waves that double the cell, at the zone-boundary point q = (1, 0, 0) ≡ (0, 1, 0), is 34 cm⁻¹, moving the atoms mostly along a, with 97% of its kinetic energy on Bi. Under 40 cm⁻¹ the fit can be off by tens of cm⁻¹, and can hide a weak instability.", "At 600 K its phonons are strongly damped. Heat then also shifts their frequencies, which is left out, and can change the value by a third or more.", "A separate calculation of its harmonic spectrum, by frozen waves, found no imaginary mode at its own wavevectors.", "The remaining notes are on the crystal's structure and ground state.", "Without spin–orbit coupling, a wide gap in r²SCAN of an oxide of Bi is typically within about 10% of the measured edge of absorption."]}, "run_times": {"this_property": ["Drawing of randomly displaced supercells: 2 s on 4 vCPUs (AMD EPYC).", "r²SCAN single point, 70 runs: from 9 s (72 atoms, 4 k-points) to 29 s (90 atoms, 6 k-points) on 16 vCPUs (AMD EPYC), summing to 21 min.", "r²SCAN single point, 12 runs: from 14 s (54 atoms, 4 k-points) to 28 s (90 atoms, 2 k-points) on 4 vCPUs (AMD EPYC), summing to 4.2 min.", "r²SCAN DFPT permittivity and Born charges with their ground state (18 atoms, 75 k-points, further k-points of its own for the field's response): 27 s on 16 vCPUs (AMD EPYC).", "phono3py and FourPhonon, phonon Boltzmann transport with three-phonon scattering and randomly sampled four-phonon processes, after a fit of force constants to given forces (18 atoms, 486 three-phonon q-points): 5.9 min on 16 vCPUs (AMD EPYC).", "Together these used 7.5 vCPU-hours."]}}